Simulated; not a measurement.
{"formula": "TaNi3", "space_group": "P2_1/m", "property": "relaxed structure and ground state", "method": {"name": "optB88-vdW", "program": "VASP 6.6.1", "in_general": "The crystal is relaxed with density functional theory in VASP, a plane-wave PAW code, using optB88-vdW, a nonlocal van der Waals functional, with spin. DFT starts from a learned potential's guess (PET-MAD or PET-OMat) where that lies near the starting structure, and from the starting structure too where the guess goes far. A few collinear magnetic orders are tried wherever a moment survives, and the relaxation keeps the starting symmetry unless such an order lowers it. All this is at 0 K, for perfectly ordered crystals, without zero-point energy, spin–orbit coupling or a Hubbard U. VASP gives the energies, forces and stresses, and our own optimiser moves the atoms and the cell, with the stress corrected for the finite cutoff."}, "values": {"volume_Å3_per_atom": 12.32, "density_g_per_cm3": 12.03, "formation_energy_eV_per_atom": -0.379, "band_gap_eV": 0.0, "magnetic_order": "none"}, "structure": {"cell": {"a": 4.538, "b": 5.118, "c": 8.641, "beta": 100.77}, "sites": [["Ta", "2e", 0.113, 0.25, 0.3779], ["Ta", "2e", 0.29, 0.25, 0.8727], ["Ni", "2e", 0.7008, 0.25, 0.1268], ["Ni", "2e", 0.8692, 0.25, 0.6242], ["Ni", "4f", 0.2052, 0.0012, 0.1232], ["Ni", "4f", 0.3854, 0.502, 0.6266]], "relaxed_in": "optB88-vdW", "starting_structure": "a calculated one from the Materials Project", "before_relaxation": {"space_group": "P2_1/m", "cell": {"a": 4.5, "b": 5.078, "c": 8.564, "beta": 100.88}, "sites": [["Ta", "2e", 0.1125, 0.25, 0.3782], ["Ta", "2e", 0.2895, 0.25, 0.8725], ["Ni", "2e", 0.7021, 0.25, 0.1266], ["Ni", "2e", 0.8658, 0.25, 0.6238], ["Ni", "4f", 0.2058, 0.0013, 0.1232], ["Ni", "4f", 0.3859, 0.5026, 0.6267]]}}, "notes_on_the_results": {"notes": ["Relaxed TaNi₃: space group P2_1/m, 16 atoms in the primitive cell, 12.32 Å³ per atom, 12.03 g/cm³", "Neighbours: Ta1 has 12 Ni at 2.56 to 2.64 Å [anticuboctahedron]. Ta2 has 12 Ni at 2.56 to 2.62 Å [cuboctahedron]. Ni1 has 4 Ta (2 at 2.56, 1 at 2.59 and 1 at 2.60 Å) and 8 Ni (2 at 2.57, 2 at 2.58 and 4 at 2.62 Å) [cuboctahedron]. Ni2 has 8 Ni at 2.55 to 2.67 Å and 4 Ta (2 at 2.56, 1 at 2.58 and 1 at 2.59 Å) [anticuboctahedron]. Ni3 has 8 Ni at 2.55 to 2.62 Å and 4 Ta at 2.59 to 2.64 Å [cuboctahedron]. Ni4 has 8 Ni at 2.54 to 2.67 Å and 4 Ta (2 at 2.59 and 2 at 2.61 Å) [anticuboctahedron]. The shortest Ta–Ta distance is 3.59 Å.", "Formation energy: −0.379 eV per atom, from bcc Ta (space group Im-3m) and ferromagnetic fcc Ni (space group Fm-3m).", "Magnetism: no moments. No lower state came from starting with parallel spins.", "Band gap (optB88-vdW): none, so it is a metal. The density of states at the Fermi level, averaged over about 0.1 eV, is 0.51 per eV per atom."]}, "run_times": {"this_calculation": ["VASP, optB88-vdW single point, 5 runs (16 atoms): from 2.3 min (108 k-points, light settings) to 8.2 min (270 k-points) on 32 vCPUs (AMD EPYC), summing to 25 min.", "The learned potential PET-OMat, finite-difference Hessian to precondition DFT's relaxation, 2 runs (16 atoms): 10 s each on 4 vCPUs (AMD EPYC).", "VASP, optB88-vdW relaxation, 2 runs (16 atoms, 4 steps): 18 min (108 k-points) and 29 min (270 k-points) on 32 vCPUs (AMD EPYC).", "VASP, optB88-vdW single point with band energies (16 atoms, 240 k-points, bands at 184 k-points): 20 min on 32 vCPUs (AMD EPYC).", "Together these used 49 vCPU-hours."]}}